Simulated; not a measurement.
{"formula": "Sr2BiInO6", "space_group": "P2_1/c", "property": "phonon spectrum", "method": {"name": "harmonic phonons by finite displacements in r²SCAN", "program": "The DFT code for the forces and phonopy 4.13 for the interpolation, with our own scripts for the force constants and sums", "known_error": "In our tests of r²SCAN on insulators without moments, the highest optical frequency at Γ, without any longitudinal shift, was typically 1.3% from the measured one (91 crystals) and the entropy at 298 K 1.2% (62), with nine in ten within about 6 and 4%, but one soft polar mode was 30% too low."}, "notes": ["The force constants are from frozen waves at 8 distinct wavevectors, on a superlattice that is at least 11 Å across.", "The LO–TO splitting is from Born charges and ε∞ found by perturbation theory with r²SCAN.", "The sums over the modes are given whether or not the crystal survives to each temperature, and leave out anharmonicity and thermal expansion.", "An instability between the calculated wavevectors could be missed, as could a weak one to a uniform strain.", "The Debye temperature is that of a Debye spectrum with the same mean frequency, and can lie far from the usual one, which rests on the sound waves.", "The dispersion's lines are in the reciprocal axes of the conventional cell, and run from Γ up to the wave that doubles the primitive cell. A point with * is interpolated, which is least sure for the lowest branches, and can make a real mode imaginary. At ζ = 0 the longitudinal modes have their shift for that direction.", "Wavevectors q are in the reciprocal axes of the conventional cell.", "The vibrations are calculated without spin–orbit coupling, which can shift them with such heavy atoms.", "The remaining notes are on the crystal's structure and ground state.", "The gap of an oxide of Zn, Cd, In or tetravalent Sn in r²SCAN is often half the real one."], "caution": "The crystal's structure or ground state is in some doubt; see the notes after the results.", "values": {"has_imaginary_modes": false, "highest_frequency_cm-1": 655, "optical_frequencies_at_gamma_cm-1": [80, 93, 104, 108, 109, 116, 117, 118, 121, 126, 127, 140, 142, 148, 151, 152, 170, 179, 182, 184, 191, 193, 204, 204, 218, 219, 222, 226, 236, 257, 257, 282, 292, 293, 310, 319, 322, 326, 352, 357, 359, 376, 379, 407, 414, 455, 456, 456, 548, 549, 557, 561, 562, 567, 611, 650, 652], "frequencies_at_zone_boundary_cm-1": {"q = (0, 0, 1/2)": [57, 57, 62, 62, 98, 98, 106, 106, 110, 110, 126, 126, 131, 131, 137, 137, 158, 158, 164, 164, 173, 173, 184, 184, 203, 203, 216, 216, 228, 228, 229, 229, 260, 260, 284, 284, 304, 304, 324, 324, 350, 350, 371, 371, 394, 394, 405, 405, 455, 455, 509, 509, 548, 548, 564, 564, 627, 627, 652, 652], "q = (1/2, 1/2, 1/2)": [65, 65, 80, 80, 96, 96, 102, 102, 108, 108, 108, 108, 120, 120, 125, 125, 137, 137, 174, 174, 179, 179, 185, 185, 197, 197, 208, 208, 247, 247, 258, 258, 261, 261, 293, 293, 308, 308, 336, 336, 337, 337, 349, 349, 409, 409, 418, 418, 460, 460, 550, 550, 556, 556, 562, 562, 610, 610, 652, 652], "q = (1/2, 0, 0)": [67, 74, 78, 79, 81, 89, 94, 99, 104, 104, 108, 119, 142, 148, 150, 152, 153, 159, 166, 169, 172, 172, 178, 182, 192, 196, 199, 208, 212, 219, 233, 235, 276, 281, 284, 287, 302, 311, 313, 314, 339, 339, 361, 361, 412, 414, 419, 420, 500, 504, 510, 515, 519, 524, 532, 536, 637, 637, 654, 655], "q = (0, 1/2, 1/2)": [70, 70, 74, 74, 82, 82, 93, 93, 106, 106, 113, 113, 149, 149, 157, 157, 160, 160, 165, 165, 174, 174, 187, 187, 191, 191, 205, 205, 219, 219, 241, 241, 273, 273, 287, 287, 318, 318, 326, 326, 342, 342, 358, 358, 396, 396, 405, 405, 509, 509, 515, 515, 530, 530, 534, 534, 636, 636, 654, 654], "q = (1/2, 0, 1/2)": [71, 71, 76, 76, 89, 89, 100, 100, 106, 106, 114, 114, 138, 138, 143, 143, 154, 154, 161, 161, 183, 183, 184, 184, 194, 194, 198, 198, 228, 228, 232, 232, 270, 270, 289, 289, 313, 313, 320, 320, 336, 336, 357, 357, 411, 411, 423, 423, 494, 494, 503, 503, 522, 522, 560, 560, 631, 631, 654, 654], "q = (0, 1/2, 0)": [74, 74, 82, 82, 91, 91, 93, 93, 104, 104, 117, 117, 125, 125, 145, 145, 151, 151, 171, 171, 183, 183, 185, 185, 194, 194, 208, 208, 225, 225, 252, 252, 264, 264, 286, 286, 308, 308, 336, 336, 351, 351, 361, 361, 374, 374, 417, 417, 491, 491, 513, 513, 535, 535, 560, 560, 630, 630, 653, 653], "q = (1/2, 1/2, 0)": [80, 80, 82, 82, 90, 90, 94, 94, 100, 100, 107, 107, 121, 121, 123, 123, 160, 160, 172, 172, 177, 177, 186, 186, 202, 202, 206, 206, 251, 251, 260, 260, 264, 264, 277, 277, 307, 307, 323, 323, 347, 347, 351, 351, 412, 412, 414, 414, 498, 498, 512, 512, 553, 553, 556, 556, 623, 623, 653, 653]}, "dispersion_cm-1": {"(ζ, 0, 0)": {"ζ = 0": [0, 0, 0, 80, 94, 104, 108, 109, 116, 117, 118, 121, 127, 129, 140, 148, 149, 151, 152, 170, 179, 182, 185, 192, 203, 204, 212, 218, 222, 225, 236, 236, 257, 257, 282, 292, 294, 310, 322, 323, 352, 357, 359, 376, 379, 407, 414, 414, 455, 456, 457, 548, 549, 557, 561, 564, 611, 637, 650, 652], "ζ = 1/4*": [50, 52, 78, 84, 93, 93, 101, 103, 106, 112, 118, 122, 125, 130, 138, 139, 149, 151, 163, 165, 175, 178, 195, 198, 206, 206, 208, 209, 214, 218, 229, 237, 258, 268, 286, 287, 300, 313, 323, 324, 338, 341, 361, 371, 395, 411, 416, 418, 472, 475, 480, 531, 539, 541, 549, 554, 627, 638, 652, 653], "ζ = 1/2": [67, 74, 78, 79, 81, 89, 94, 99, 104, 104, 108, 119, 142, 148, 150, 152, 153, 159, 166, 169, 172, 172, 178, 182, 192, 196, 199, 208, 212, 219, 233, 235, 276, 281, 284, 287, 302, 311, 313, 314, 339, 339, 361, 361, 412, 414, 419, 420, 500, 504, 510, 515, 519, 524, 532, 536, 637, 637, 654, 655]}, "(0, ζ, 0)": {"ζ = 0": [0, 0, 0, 80, 93, 106, 108, 109, 116, 117, 118, 121, 126, 127, 140, 142, 151, 151, 152, 176, 179, 182, 185, 191, 193, 204, 209, 219, 220, 222, 226, 236, 257, 282, 292, 293, 310, 319, 322, 326, 344, 352, 359, 365, 376, 379, 407, 426, 455, 456, 457, 548, 557, 561, 562, 567, 611, 635, 650, 652], "ζ = 1/4*": [42, 45, 71, 86, 91, 97, 100, 106, 111, 115, 115, 120, 122, 131, 132, 137, 147, 153, 166, 175, 177, 180, 186, 189, 201, 202, 206, 216, 216, 229, 234, 245, 258, 277, 288, 289, 309, 314, 326, 334, 344, 353, 362, 367, 370, 377, 411, 423, 465, 476, 481, 526, 551, 559, 559, 562, 621, 633, 651, 653], "ζ = 1/2": [74, 74, 82, 82, 91, 91, 93, 93, 104, 104, 117, 117, 125, 125, 145, 145, 151, 151, 171, 171, 183, 183, 185, 185, 194, 194, 208, 208, 225, 225, 252, 252, 264, 264, 286, 286, 308, 308, 336, 336, 351, 351, 361, 361, 374, 374, 417, 417, 491, 491, 513, 513, 535, 535, 560, 560, 630, 630, 653, 653]}, "(0, 0, ζ)": {"ζ = 0": [0, 0, 0, 80, 95, 104, 109, 109, 116, 117, 118, 121, 127, 140, 140, 144, 148, 151, 152, 170, 179, 182, 185, 193, 202, 204, 217, 218, 220, 222, 236, 242, 257, 257, 282, 292, 295, 310, 322, 326, 352, 357, 359, 376, 379, 396, 407, 414, 455, 456, 457, 548, 549, 557, 561, 567, 611, 638, 650, 652], "ζ = 1/4*": [30, 33, 56, 75, 84, 101, 106, 109, 110, 121, 126, 126, 128, 140, 140, 140, 147, 150, 155, 168, 175, 176, 190, 194, 197, 210, 210, 217, 221, 226, 233, 236, 257, 260, 283, 287, 299, 309, 321, 326, 349, 354, 363, 377, 383, 398, 404, 411, 455, 456, 473, 543, 548, 549, 561, 566, 617, 635, 651, 653], "ζ = 1/2": [57, 57, 62, 62, 98, 98, 106, 106, 110, 110, 126, 126, 131, 131, 137, 137, 158, 158, 164, 164, 173, 173, 184, 184, 203, 203, 216, 216, 228, 228, 229, 229, 260, 260, 284, 284, 304, 304, 324, 324, 350, 350, 371, 371, 394, 394, 405, 405, 455, 455, 509, 509, 548, 548, 564, 564, 627, 627, 652, 652]}}, "density_of_states": {"bin_width_cm-1": 40, "percent_of_modes": [0, 5, 15, 11, 12, 8, 6, 7, 8, 3, 5, 2, 4, 7, 1, 3, 3]}, "mean_frequency_cm-1": 282, "mean_frequency_by_element_cm-1": {"Sr": 133, "Bi": 164, "In": 177, "O": 369}, "debye_temperature_of_the_mean_frequency_K": 541, "widest_gap_cm-1": 43, "branch_groups": [{"branches": 48, "range_cm-1": [0, 426], "kinetic_energy_percent": {"O": 51, "Sr": 25, "In": 12, "Bi": 12}}, {"branches": 8, "range_cm-1": [455, 567], "kinetic_energy_percent": {"O": 97}}, {"branches": 2, "range_cm-1": [610, 638], "kinetic_energy_percent": {"O": 97}}, {"branches": 2, "range_cm-1": [650, 655], "kinetic_energy_percent": {"O": 98}}], "zero_point_energy_meV_per_atom": 52.4, "vibrational_free_energy_meV_per_atom": {"50 K": 52, "100 K": 50, "200 K": 37, "298 K": 16, "600 K": -87, "1000 K": -282}, "vibrational_entropy_J_per_K_mol_atoms": {"50 K": 1.9, "100 K": 7.0, "200 K": 16.8, "298 K": 24.5, "600 K": 40.3, "1000 K": 52.6}, "isochoric_heat_capacity_J_per_K_mol_atoms": {"50 K": 4.3, "100 K": 10.6, "200 K": 17.7, "298 K": 20.8, "600 K": 23.7, "1000 K": 24.5}, "isochoric_specific_heat_at_298_K_J_per_g_K": 0.35, "mean_on_site_force_constant_N_per_m": {"Sr": 111, "Bi": 469, "In": 255, "O": 152}, "rms_displacement_along_one_axis_at_298_K_Å": {"Sr": 0.086, "Bi": 0.057, "In": 0.063, "O": 0.094}, "rms_displacement_along_one_axis_at_0_K_Å": {"Sr": 0.041, "Bi": 0.026, "In": 0.032, "O": 0.061}, "rms_displacement_by_axis_at_298_K_Å": {"Sr": {"a": 0.086, "b": 0.086, "c": 0.087}, "Bi": {"a": 0.058, "b": 0.057, "c": 0.057}, "In": {"a": 0.063, "b": 0.062, "c": 0.062}, "O": {"a": 0.091, "b": 0.095, "c": 0.094}}}, "structure": {"cell": {"a": 5.822, "b": 5.909, "c": 10.103, "beta": 125.15}, "sites": [["Sr", "4e", 0.2604, 0.0422, 0.7506], ["Bi", "2a", 0, 0, 0], ["In", "2d", 0.5, 0, 0.5], ["O", "4e", 0.1608, 0.0275, 0.2467], ["O", "4e", 0.249, 0.7119, 0.0464], ["O", "4e", 0.334, 0.2047, 0.0443]], "relaxed_in": "r²SCAN", "starting_structure": "a calculated one from the Alexandria database"}, "ground_state": {"method": "r²SCAN", "program": "dft", "energy_above_hull_meV_per_atom": 0, "magnetic_order": "none"}, "notes_on_the_results": {"notes": ["The optical frequencies at Γ are without the shift of the longitudinal modes, which takes none above the highest.", "The zone's boundary is listed only where a wave doubles the cell. The softest mode there has 37% of its kinetic energy on Bi, 29% on Sr, 18% on In and 15% on O, and moves the atoms mostly along a.", "The remaining notes are on the crystal's structure and ground state.", "Learned potentials relaxed some other structures of this formula and put them higher, and DFT didn't calculate them, so one may still be lower."]}, "run_times": {"this_property": ["r²SCAN single point (20 atoms, 96 k-points): 39 s on 4 vCPUs (AMD EPYC).", "r²SCAN single point, 144 runs: from 12 s (20 atoms, 96 k-points) to 42 s (40 atoms, 48 k-points) on 16 vCPUs (AMD EPYC), summing to 63 min.", "r²SCAN DFPT permittivity and Born charges with their ground state (20 atoms, 60 k-points, further k-points of its own for the field's response): 94 s on 16 vCPUs (AMD EPYC).", "phonopy, phonon spectrum and thermal properties from given force constants (20 atoms): 5 s on 4 vCPUs (AMD EPYC).", "phonopy, phonon density of states from given force constants (20 atoms): 3 s on 4 vCPUs (AMD EPYC).", "phonopy, phonon dispersion from given force constants (20 atoms): 2 s on 4 vCPUs (AMD EPYC).", "Together these used 17 vCPU-hours."]}}